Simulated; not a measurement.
{"formula": "NaBO2", "space_group": "R-3c", "property": "band gap", "method": {"name": "HSE06, without phonons or spin–orbit coupling, but for the values that name the coupling", "program": "dft"}, "values": {"band_gap_eV": 6.04, "gap_type": "direct", "valence_top_at": "Γ", "conduction_bottom_at": "Γ", "least_direct_gap_eV": 6.04, "band_gap_with_spin_orbit_eV": 6.04}, "structure": {"cell": {"a": 11.861, "c": 6.346}, "sites": [["Na", "18e", 0.4376, 0, 0.25], ["B", "18e", 0.1213, 0, 0.25], ["O", "18e", 0.2315, 0, 0.25], ["O", "18e", 0.8834, 0, 0.25]], "relaxed_in": "r²SCAN", "starting_structure": "a calculated one from the Materials Project"}, "ground_state": {"method": "r²SCAN", "program": "dft", "energy_above_hull_meV_per_atom": 0, "band_gap_eV": 4.91, "magnetic_order": "none"}, "notes_on_the_results": {"notes": ["Spin–orbit coupling doesn't change the gap in r²SCAN on this structure, and so is taken not to change HSE06's."], "on_the_method": {"known_error": "In our tests on 19 crystals other than halides to which it gave over 6 eV, HSE06 missed the measured gap, mostly an edge of absorption, by 0.65 eV on average, and was usually too narrow."}}, "run_times": {"this_property": ["HSE06 single point with band energies (24 atoms, 3×3×3 k-mesh, bands at 2 k-points): 13 s on 16 vCPUs (AMD EPYC).", "r²SCAN+SOC single point with band energies (24 atoms, 54 k-points, with a search for the band edges over many further k-points): 11 s on 16 vCPUs (AMD EPYC).", "Together these used 6.4 vCPU-minutes.", "Of these, the runs added for a study of the band edges with spin–orbit coupling (methods run: r²SCAN+SOC) used 2.9 vCPU-minutes.", "A calculation may also rest on runs that weren't added for it."]}}